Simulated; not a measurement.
{"formula": "Sc2Ge", "space_group": "Pnma", "property": "Bader charges", "method": {"name": "r²SCAN, with Bader's analysis of the density", "program": "our DFT code", "known_error": "In our tests on over 100 crystals, our DFT code's and VASP's mean charges of an element differed by 0.01 e in the median, and by about 0.3 e at most, in perchlorates, where our DFT code's match a calculation with all the electrons."}, "notes": ["Sites are numbered by element in the order of the structure's list, and are given only where an element's atoms differ by 0.05 e or more.", "A Bader charge is not an oxidation state: in a salt it's usually smaller, and in an alloy it also counts how the atoms share the space.", "Our own script averages the atoms' charges, and gives any maximum of the density on a bond between two like atoms of a non-metal or metalloid to those atoms.", "Electrons between the atoms, as in an electride, count as an atom's unless the density has a maximum there."], "values": {"mean_charges_e": {"Sc": 1.16, "Ge": -2.32}, "charges_of_unlike_sites_e": {"Sc1": 1.06, "Sc2": 1.26}, "mean_basin_volumes_Å3": {"Sc": 14.2, "Ge": 32.1}}, "structure": {"cell": {"a": 6.173, "b": 4.231, "c": 9.273}, "sites": [["Sc", "4c", 0.0621, 0.25, 0.2081], ["Sc", "4c", 0.1677, 0.25, 0.5444], ["Ge", "4c", 0.2157, 0.25, 0.8631]], "relaxed_in": "r²SCAN", "starting_structure": "a calculated one from the Open Quantum Materials Database"}, "ground_state": {"method": "r²SCAN", "program": "our DFT code", "energy_above_hull_meV_per_atom": 81, "magnetic_order": "none"}, "run_times": {"this_property": ["Our DFT code, r²SCAN single point with Bader charges (12 atoms, 360 k-points): 50 s on 4 vCPUs (AMD EPYC)."]}}